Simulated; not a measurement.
{"formula": "Ba2FeF6", "space_group": "Cmce", "property": "relaxed structure and formation energy", "method": {"name": "r²SCAN+U (U = 2.5 eV on Fe)", "program": "dft", "known_error": "On oxides and halides with a U in our tests, it missed measured formation enthalpies by 0.03 eV per atom and volumes by 1% on average. Its competing phases and elements may have used any of our builds. Put on one zero, their energies agreed within 0.13 meV per atom in nine of ten, but about one magnetic run in fifty ended in another state."}, "notes": ["A learned potential took the relaxation's first steps, and DFT finished it. No distortion of lower symmetry was looked for, except any that an order of spins or orbitals brings, so the crystal may be unstable against one.", "The hull is built from a list of measured and predicted phases of these elements, in the same method. Most of those were relaxed by a learned potential and then loosely by DFT, which in a few left the potential's cell as it was.", "The energies of the metals with a U, and of O₂, F₂ and Cl₂, each have a shift that is fitted to measured formation enthalpies.", "In our tests on fluorides of Cr and Co, the method favoured the metal's higher valence by about 0.2 eV per metal atom, which bears on the energy above the hull.", "A label such as F1 counts that element's sites, in the structure's order.", "The formation energy is relative to bcc Ba, Fe's fitted energy and F₂'s fitted energy.", "Our list of phases has no other structure of this formula, so none was compared.", "In our tests on five chlorides and bromides, the gap in r²SCAN with a U was up to 1.5 eV too narrow. We have tested no fluoride, whose gap may be several eV too narrow.", "r²SCAN+U can choose the wrong magnetic order, or give one to a crystal that really has none."], "caution": "Some of these results are doubtful; see the notes after them.", "values": {"formation_energy_eV_per_atom": -3.601, "energy_above_hull_meV_per_atom": 49, "band_gap_eV": 3.68, "gap_is_direct": false, "least_direct_gap_eV": 3.7, "density_g_per_cm3": 4.55, "volume_Å3_per_atom": 18.03, "magnetic_order": "ferromagnetic", "kind_of_order_is_decided_in_this_method": false, "net_moment_μB_per_formula_unit": 4.0, "dimensions_of_bonding": 3, "is_polar": false, "nearest_neighbours_Å": {"Fe–F": 1.96, "Ba–F": 2.65}, "neighbours": {"Ba": "8 F (2 at 2.65, 2 at 2.68 and 4 at 2.69 Å)", "Fe": "4 F at 1.96 Å [FeF₄ square]", "F1": "4 Ba (2 at 2.65 and 2 at 2.68 Å)", "F2": "1 Fe at 1.96 Å and 2 Ba at 2.69 Å"}, "lowest_mixture_of_other_formulas": [{"formula": "BaFeF4", "space_group": "Cmc2_1", "share_of_atoms": 0.667, "formation_energy_eV_per_atom": -3.376, "structure_is_from": "the Materials Project"}, {"formula": "BaF2", "space_group": "Fm-3m", "share_of_atoms": 0.333, "formation_energy_eV_per_atom": -4.197, "structure_is_from": "the Materials Project"}], "energy_above_that_mixture_meV_per_atom": 49}, "structure": {"cell": {"a": 17.39, "b": 6.111, "c": 6.108}, "sites": [["Ba", "8d", 0.3395, 0, 0], ["Fe", "4a", 0, 0, 0], ["F", "8e", 0.25, 0.2454, 0.25], ["F", "16g", 0.0793, 0.1616, 0.838]], "relaxed_in": "r²SCAN+U (U = 2.5 eV on Fe)", "before_relaxation": {"source": "a calculated one from the Open Quantum Materials Database", "space_group": "Cmce", "cell": {"a": 16.963, "b": 6.039, "c": 6.037}, "sites": [["Ba", "8d", 0.3402, 0, 0], ["Fe", "4a", 0, 0, 0], ["F", "8e", 0.25, 0.2454, 0.25], ["F", "16g", 0.0795, 0.1628, 0.8367]]}}, "notes_on_the_results": {"notes": ["The lowest orders that were compared lie within 1 meV per magnetic atom of each other, so in this method the crystal would order only below about 10 K, if at all, unless other pairs of spins couple more strongly.", "Through its 8 F, Ba shares edges with 8 Ba, and corners with 4 Fe. Through its 4 F, Fe shares corners with 8 Ba.", "The magnetic order is undecided, since the lowest states are too close to rank with confidence.", "Occupations of the d shells' natural orbitals, out of 1 for each spin, with U = 2.5 eV on Fe: Fe, majority 1.00 × 3, 0.99, 0.97 and minority 0.93, 0.13, 0.05, 0.03 × 2.", "The electrons with a U may settle in several states, and this is the lowest that a search found in this cell.", "The band gap is indirect, from the zone-boundary point k = (0, 0, 0.5) to the zone-boundary point k = (1, 0, 0). Both edges of the gap belong to the minority spin. The least direct gap within one spin lies at a point near k = (1, 0.2, 0.2). Here k is in the reciprocal axes of the conventional cell."]}, "run_times": {"relaxation_and_ground_state": ["The learned potential PET-OMat, first guess at the structure, which DFT may not use (18 atoms): 10 s on 4 vCPUs (AMD EPYC).", "r²SCAN+U single point, 15 runs: from 8 s (18 atoms, 24 k-points, light settings) to 29 s (36 atoms, 12 k-points, spin-polarised, light settings) on 4 vCPUs (AMD EPYC), summing to 4.8 min.", "r²SCAN+U single point, 4 runs (spin-polarised): from 13 s (36 atoms, 18 k-points, light settings) to 21 s (18 atoms, 144 k-points) on 16 vCPUs (AMD EPYC), summing to 75 s.", "r²SCAN+U search for the lowest filling of the orbitals, 2 runs (18 atoms, 15 k-points, spin-polarised, light settings): 19 to 62 s each on 4 vCPUs (AMD EPYC).", "r²SCAN+U relaxation (18 atoms, 36 k-points, spin-polarised, 5 steps): 18 s on 16 vCPUs (AMD EPYC).", "r²SCAN+U single point with band energies, 2 runs (18 atoms, 144 k-points, spin-polarised): 25 s (bands at 43 k-points) and 31 s (bands at 64 k-points) on 16 vCPUs (AMD EPYC).", "Together these used 65 vCPU-minutes."]}}